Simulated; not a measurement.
{"formula": "K2HgSnS4", "space_group": "C2", "property": "band gap", "method": {"name": "HSE06, without phonons or spin–orbit coupling, but for the values that name the coupling", "program": "dft", "known_error": "In our tests on 150 semiconductors to which it gave 1 to 4 eV, HSE06 missed the measured gap by 0.3 eV on average, and was up to about 1 eV too narrow in ionic ones."}, "notes": ["The change that spin–orbit coupling makes to the gap is from HSE06 made self-consistent with it.", "Coordinates of k are in the reciprocal axes of the conventional cell."], "caution": "The crystal's structure or ground state is in some doubt; see the notes after the results.", "structure": {"cell": {"a": 10.028, "b": 8.084, "c": 7.061, "beta": 131.51}, "sites": [["K", "2a", 0, 0, 0], ["K", "2b", 0, 0.8764, 0.5], ["Hg", "2a", 0, 0.5371, 0], ["Sn", "2b", 0, 0.3649, 0.5], ["S", "4c", 0.1685, 0.5462, 0.4454], ["S", "4c", 0.2023, 0.2273, 0.8935]], "relaxed_in": "r²SCAN+rVV10", "starting_structure": "a calculated one from the Alexandria database"}, "values": {"band_gap_eV": 2.75, "gap_type": "indirect", "valence_top_at": "zone-boundary point k = (0, 1, 0)", "conduction_bottom_at": "Γ", "least_direct_gap_eV": 3.05, "least_direct_gap_at": "Γ", "band_gap_with_spin_orbit_eV": 2.74, "least_direct_gap_with_spin_orbit_eV": 3.05}, "ground_state": {"method": "r²SCAN+rVV10", "program": "dft", "energy_above_hull_meV_per_atom": 0, "band_gap_eV": 2.15, "band_gap_with_spin_orbit_eV": 2.14, "magnetic_order": "none"}, "notes_on_the_results": {"notes": ["The remaining notes are on the crystal's structure and ground state.", "The crystal's relaxation moved far from the starting structure."]}, "run_times": {"this_property": ["HSE06 single point with band energies (8 atoms, 45 k-points, bands at 5 k-points): 24 s on 16 vCPUs (Intel Xeon).", "HSE06 single point (8 atoms, 16 k-points): 10 s on 16 vCPUs (Intel Xeon).", "HSE06+SOC single point (8 atoms, 16 k-points): 46 s on 16 vCPUs (Intel Xeon).", "Together these used 21 vCPU-minutes."]}}